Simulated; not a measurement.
{"formula": "SnSb2Te4", "space_group": "R-3m", "property": "spin–orbit splittings at the band edges", "method": {"name": "r²SCAN with spin–orbit coupling", "program": "dft", "known_error": "In our tests on 11 semiconductors with no atom heavier than tellurium, r²SCAN's split-off energies were typically 5% under the measured ones (in Carrier and Wei, arXiv:cond-mat/0403409), while its gaps are usually too narrow, and its spin splittings have had only one test against measurement (Sakano et al., arXiv:1205.3005)."}, "notes": ["The bands, and so the gap, were made self-consistent with spin–orbit coupling, with no atom moved.", "The remaining notes are on the crystal's structure and ground state.", "Without spin–orbit coupling, a narrow gap in r²SCAN+rVV10 of a compound of Sb, Te, Hg or Tl can be too wide as well as too narrow.", "With spin–orbit coupling a gap in r²SCAN+rVV10 is usually too narrow, so it needn't be nearer the real one than the gap without."], "values": {"r²SCAN_gap_without_the_coupling_eV": 0.35, "r²SCAN_gap_with_the_coupling_eV": 0.0}, "structure": {"cell": {"a": 4.337, "c": 41.914}, "sites": [["Sn", "3a", 0, 0, 0], ["Sb", "6c", 0, 0, 0.4254], ["Te", "6c", 0, 0, 0.1317], ["Te", "6c", 0, 0, 0.2884]], "relaxed_in": "r²SCAN+rVV10", "starting_structure": "a calculated one from the Materials Project"}, "ground_state": {"method": "r²SCAN+rVV10", "program": "dft", "energy_above_hull_meV_per_atom": 1, "magnetic_order": "none"}, "notes_on_the_results": {"notes": ["With the coupling any gap is under 0.05 eV in this functional, so there are no band edges to tell of.", "HSE06 with the coupling keeps a gap, of 0.09 eV."]}, "run_times": {"this_property": ["r²SCAN single point, 2 runs (7 atoms): 2 s (49 k-points) and 10 s (196 k-points) on 4 vCPUs.", "r²SCAN single point with band energies, 3 runs (7 atoms, 98 k-points): from 10 s (bands at 90 k-points) to 16 s (bands at 54 k-points) on 4 vCPUs, summing to 41 s.", "r²SCAN+SOC single point with band energies (7 atoms, 100 k-points, with a search for the band edges): 47 s on 16 vCPUs (AMD EPYC).", "Together these used 16 vCPU-minutes."]}}